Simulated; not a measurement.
{"fragment": "CH2NH2", "formula": "CH4N", "face": "Al₃Ti(110)", "about": "Part of a network of reactions for the thermal atomic layer deposition of Al3Ti on itself. The slab was cut from the crystal at rev-vdW-DF2's lattice (a = 3.833, c = 8.610 Å), and is 8.1 Å thick, with its lowest 57% of atoms held and Al outermost. In rev-vdW-DF2 it had the lowest surface energy of 23 endings of 9 low-index faces that aren't polar, each in its smallest cell, at chemical potentials midway between those of the film's equilibria with its two neighbouring solids. In rev-vdW-DF2's tests of this slab with Cl, CO and an adatom, a finer k-mesh than the energies' moved an energy of adsorption by up to 0.03 eV (1.9%), a wider cell (where the site was the same) by 0.007 eV (0.5%), and more held layers by 0.07 eV (4.5%), where the percentages are of those energies' mean size.", "method": "Plane-wave PAW DFT. rev-vdW-DF2 made the structures and vibrations, from starts that learned potentials proposed, and r²SCAN+rVV10, optB88-vdW and RPBE are single points on those structures. optB88-vdW is close kin to rev-vdW-DF2, so their agreement shows little, and RPBE has no dispersion, so it binds large fragments too weakly. A star marks what is adsorbed. Each fragment is alone in its cell on a clean face, where a film that grows is crowded and rough. Energies are electronic, with no zero-point energy unless they say so. The slab is Al66Ti18, with its lowest 48 atoms held, in a cell of 1.40 nm² by 25 Å, with a dipole correction. Its k-mesh is 2×2 shifted for structures and 3×3 shifted for energies, which are extrapolated from a Gaussian smearing of 0.2 eV. Each energy had a search for lower electronic states. rev-vdW-DF2's also tested for a magnet, and the other methods have spin only where it found one. Free molecules and solids were relaxed in rev-vdW-DF2 too, in cells and meshes of their own, and each method has one cutoff for them and the slab. Atoms count as bonded within 1.22 times the sum of their covalent radii plus 0.1 Å, and hollows of different stacking aren't told apart. Wavenumbers are with the slab held still, so by the reduced mass the stretch of a bond to one of its atoms is too low, by up to about half where that atom is much the lighter.", "search": "The learned potential PET-MAD relaxed 40 starts, which were made by docking it at random sites. It then tried 16 changes to the lowest. Another learned potential relaxed 96 more starts. DFT relaxed 2 of the proposed structures.", "known_errors": ["Against 9 binding energies of H, O and small molecules on Ru, Rh and Ir, derived from measurements, the mean absolute error was 0.33 eV (29% of the mean size) in rev-vdW-DF2, 0.49 (43%) in r²SCAN+rVV10, 0.33 (29%) in optB88-vdW and 0.29 (25%) in RPBE. In rev-vdW-DF2, all of them were too strong. RPBE's error is mostly that of NH₃ and two alkanes, which it binds too weakly or not at all. In rev-vdW-DF2, 7 differences between them of over 0.2 eV (0.61 on average) were 25% off, and 100% had the right sign. So rev-vdW-DF2 missed our pass mark (0.2 eV and 25%, with differences under 50% off and 85% right in sign). Trends between faces are barely tested. No measured case had a halogen, a precursor or a large ligand, or was on Mo or a compound.", "A random 75 early fragments were searched again, about three times as hard and from another seed. In rev-vdW-DF2 that found a state over 0.1 eV lower (3% of a mean formation energy) in 6 of them, by at most 0.8 eV. The larger ones among them had had about 50 to 65 starts on PET-MAD, where later ones have 112."], "formation_energy_eV": {"reaction": "CH4(g) + NH3(g) → CH2NH2* + 1.5 H2(g)", "rev-vdW-DF2": 0.52, "r²SCAN+rVV10": 0.59, "optB88-vdW": 0.47, "RPBE": 1.15, "range": "0.68 eV, 100% of their mean size (0.12 eV without RPBE)", "signs": "agree"}, "in_rev-vdW-DF2": {"bonded": "C to 1 Al; N to 1 Al", "bonds_to_the_slab_Å": {"C1–Al(s)": [2.05], "N4–Al(s)": [2.03]}, "own_bonds_Å": {"C1–H2": 1.1, "C1–H3": 1.1, "C1–N4": 1.51, "N4–H5": 1.03, "N4–H6": 1.03}, "bader_charge_e": -0.8, "bader_charges_e": {"C1": -0.34, "H2": 0.01, "H3": -0.0, "N4": -1.2, "H5": 0.37, "H6": 0.36}, "work_function_eV": {"clean": 4.3, "with_it": 3.82}, "largest_move_of_a_slab_atom_Å": 0.18, "poses_and_their_eV_above_it_on_the_structures_mesh": [["C to 1 Al; N to 1 Al", 0.0], ["C to 1 Al; N to 1 Al", 0.02]], "structure_Å": "C1 0.00 0.00 2.04; H2 -0.01 1.07 2.30; H3 0.54 -0.54 2.84; N4 -1.44 -0.46 1.98; H5 -1.47 -1.49 2.09; H6 -2.02 -0.06 2.74; Al(s) 0.80 -0.16 0.16; Al(s) -2.04 -0.17 0.06"}, "run_times": ["a search for a fragment's poses with the learned potential PET-MAD (90 atoms): 113 s on 16 vCPUs (AMD EPYC).", "relaxations with a learned potential, and not DFT (90 atoms): 14 s on one shared H100.", "rev-vdW-DF2 relaxation of a slab, 3 runs (84 to 90 atoms): 22 to 82 s each on 16 vCPUs (AMD EPYC, Intel Xeon).", "rev-vdW-DF2 single point on a slab, with a search for lower electronic states, 3 runs (84 to 90 atoms): 16 to 493 s each on 16 vCPUs (AMD EPYC, Intel Xeon).", "r²SCAN+rVV10 single point on a slab, with a search for lower electronic states, 2 runs (84 to 90 atoms): 87 to 116 s each on 16 vCPUs (AMD EPYC).", "optB88-vdW single point on a slab, with a search for lower electronic states, 2 runs (84 to 90 atoms): 23 to 68 s each on 16 vCPUs (AMD EPYC).", "RPBE single point on a slab, with a search for lower electronic states, 2 runs (84 to 90 atoms): 21 to 27 s each on 16 vCPUs (AMD EPYC).", "rev-vdW-DF2 force constants of an adsorbate by finite differences in the DFT code (90 atoms): 2,189 s on 16 vCPUs (Intel Xeon)."]}